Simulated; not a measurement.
{"compound": "Zn(C9H16NO)2", "formula": "C18H32N2O2Zn", "g_per_mol": 373.8, "ligands_with_charges_guessed_from_their_bond_lengths": {"C9H16NO": "CCCCN=C(C)C=C(C)[O-], bound by 1 N and 1 O"}, "crystal": "The start is a measured structure (at 103 K, Matthews et al., 2006, doi:10.1039/b603308c; COD 7007303). As it's used here, it's in P-1 and is made of molecules, with 2 C18H32N2O2Zn in a primitive cell.", "method": "Plane-wave PAW DFT in VASP 6.6.1, at 520 eV, without spin–orbit coupling. rev-vdW-DF2 relaxed the crystal, with its cell and in its starting symmetry unless a mode at Γ proved clearly unstable, and the free molecule. r²SCAN-D4, r²SCAN+rVV10 and, in all but the dearest crystals, PBE0-D4 are single points on those structures. The compound is taken to stay this crystal and to evaporate whole: melting, other crystal forms, the loss of a ligand and decomposition weren't calculated, so a value doesn't show that it can be sublimed. Each molecule is in a cube that keeps it over 9 Å from its images, with a dipole correction. The crystal's k-mesh is 2×2×2 for its energies, in a primitive cell of 7.9×11.1×12.5 Å, and repeats over at least 10.5 Å for its relaxation. PBE0's exact exchange is cut off at 7 Å in both phases. No larger or smaller molecule was tried in the vapour. Every method shares rev-vdW-DF2's harmonic vibrations. The crystal has no thermal expansion or disorder, which overstates the entropy of sublimation and the pressure. The gas is ideal, with one conformer and any mirror image. Above its melting point the real pressure is the liquid's, which is lower. The vibrations come from finite differences, of 0.015 Å in the gas and 0.015 Å in the crystal, in a cell of 220 atoms at one k-point, with Phonopy and no dipole–dipole correction. Imaginary modes count as real, and none as under 8 cm⁻¹. By our own approximation, each group that can turn has a weak further spring, so that its entropy tends to a free rotor's and doesn't grow without limit.", "known_errors": ["In a check against measurements, rev-vdW-DF2 met our marks for enthalpies and temperatures, but missed our mark for changes between like compounds. They're mostly halides, carbonyls, cyclopentadienyls and β-diketonates, with no amide or alkoxide. Some vibrations, single points and gases' shapes were redone after its first scores.", "On 69 measured crystals the enthalpy's mean error was 13% in rev-vdW-DF2, 13% in r²SCAN-D4, 19% in r²SCAN+rVV10 and 11% in PBE0-D4, with biases of +8%, +3%, +17% and +3%. Part of that is the measurements', as two of one compound differ by 13% on average, in the 39 that have several. In rev-vdW-DF2 the change between 92 like pairs was off by 14 kJ/mol (81% of its mean size), with the right sign in 40 of the 53 changes of 10 kJ/mol or more.", "On 29, the kelvins at which a measured pressure is reached were off by 8%, 12%, 8% and 12%, in that order of methods, and the pressures by a mean 1.0, 1.6, 1.0 and 1.7 powers of ten. For the 16 metal-organics, hypothetical packings included, log10 of the calculated pressure over the measured one averaged +1.2, +1.9, +0.1 and +2.4, and 9 M(acac)3's entropies of sublimation were 12 to 20% too high, which r²SCAN+rVV10's high enthalpies offset.", "Hypothetical packings were off by 24% in 25 enthalpies and 15% in 6 temperatures, in rev-vdW-DF2. The worst temperature, ZrBr4's, was off by -44%.", "A second DFT program, our DFT code, repeated 44 early crystals' static energies on the same structures. It differed by a mean 1.5% in r²SCAN+rVV10, but was always lower in rev-vdW-DF2: by 4 to 7% for compounds with carbon, and by up to 18% for halides.", "In small crystals, 680 eV (six tested) or finer grids (five) moved the static energies by 0.6% at most. Another 3 Å on the least vacuum and the mesh's least repeat (eleven) moved them by up to 0.3%, or 2% in SbI3. A larger cell for the vibrations moved six crystals' entropies by up to 1.6%, and their lowest optical modes by up to 7%, but in 39 whose first cell had forces of over 0.04 eV/Å it moved the entropy by up to 6%, and in 17 of those a low mode by 10 to 58%. ", "For a random 30 early molecules of over 35 atoms, a longer search of the gas's shapes, from another seed, gained at most 0.6 kJ/mol (0.3% of the static energy). "], "spin": {"net_unpaired_electrons": "0", "about": "No other spin of the crystal's own molecule was calculated."}, "sublimation": [{"change": "Zn(C9H16NO)2, crystal → Zn(C9H16NO)2, gas", "static_energy_kJ_per_mol": {"rev-vdW-DF2": 149.2, "r²SCAN-D4": 134.6, "r²SCAN+rVV10": 153.2, "PBE0-D4": 128.2, "range": "25.0 kJ/mol, 18% of their mean size"}, "enthalpy_at_298_K_kJ_per_mol": {"rev-vdW-DF2": 145.1, "r²SCAN-D4": 130.5, "r²SCAN+rVV10": 149.1, "PBE0-D4": 124.1, "range": "25.0 kJ/mol, 18% of their mean size"}, "entropy_at_298_K_and_1_bar_J_per_mol_K": 276, "zero_point_change_kJ_per_mol": -4.6}], "vapour_pressure_over_the_crystal": {"°C": [25, 125, 175, 225], "log10_Pa": {"r²SCAN-D4": [-3.5, 2.2, 5.6], "r²SCAN+rVV10": [-6.7, -0.2, 2.0, 3.7], "PBE0-D4": [-2.3, 3.1, 4.9, 6.3]}, "K_at_which_it_is_133_Pa_(1_Torr)": {"rev-vdW-DF2": 440, "r²SCAN-D4": 395, "r²SCAN+rVV10": 452, "PBE0-D4": 376, "range": "76 K, 18% of their mean size"}}, "parts_of_the_first_static_energy_kJ_per_mol": {"parting_the_rigid_molecules_in_rev-vdW-DF2": 161.5, "their_relaxing_in_the_gas_in_rev-vdW-DF2": -12.3, "the_D4_term_of_r²SCAN-D4": 84.3, "the_D4_term_of_PBE0-D4": 137.2}, "in_rev-vdW-DF2": {"mean_bonds_Å": {"measured": {"Zn–O": 1.944, "Zn–N": 1.987}, "relaxed_crystal": {"Zn–O": 1.975, "Zn–N": 1.984}, "gas": {"Zn–O": 1.96, "Zn–N": 1.989}}, "crystal": {"density_g_per_cm3": 1.316, "short_contacts_between_molecules_Å": {"C···H": 2.65, "H···H": 2.17, "O···H": 2.51, "Zn···C": 3.84}, "lowest_optical_modes_at_Γ_cm-1": "38 40 48 48 57 58 62 63 68 69 74 77", "space_group": "P-1", "hall_symbol": "-P 1", "cell_Å_and_degrees": [7.924, 11.081, 12.493, 108.621, 96.045, 110.624], "fractional_sites": "Zn 0.6764 0.2525 0.7694; O 0.7860 0.1179 0.7688; O 0.8346 0.3919 0.7147; N 0.4350 0.1209 0.6557; N 0.6931 0.3816 0.9263; C 0.5127 0.9227 0.6349; C 0.8649 0.5845 0.8852; C 0.6930 0.9858 0.7051; C 0.8844 0.5242 0.7732; C 0.3908 0.9851 0.6110; C 0.7848 0.5184 0.9597; C 0.7973 0.8964 0.7105; C 0.9765 0.6181 0.7123; C 0.2037 0.8859 0.5284; C 0.8067 0.6137 0.0825; C 0.3795 0.5456 0.6294; C 0.2161 0.9737 0.9725; C 0.3015 0.1754 0.6238; C 0.6119 0.3253 0.0093; C 0.2712 0.3917 0.6073; C 0.3665 0.1221 0.0335; C 0.3992 0.3300 0.6464; C 0.4654 0.1757 0.9488; H 0.4582 0.8099 0.5885; H 0.9241 0.6982 0.9228; H 0.9380 0.9455 0.6990; H 0.7258 0.7894 0.6449; H 0.8152 0.8910 0.7973; H 0.8985 0.5728 0.6205; H 0.1183 0.6239 0.7123; H 0.9861 0.7246 0.7540; H 0.0899 0.8995 0.5675; H 0.1849 0.7768 0.5036; H 0.1886 0.9054 0.4474; H 0.8713 0.5834 0.1464; H 0.6703 0.6071 0.0995; H 0.8956 0.7227 0.0996; H 0.2931 0.5880 0.5916; H 0.5004 0.5595 0.5907; H 0.4337 0.6101 0.7236; H 0.2737 0.9025 0.9230; H 0.1043 0.9710 0.9100; H 0.1539 0.9317 0.0347; H 0.1933 0.1597 0.6741; H 0.2279 0.1175 0.5307; H 0.5464 0.3903 0.0597; H 0.7238 0.3293 0.0737; H 0.2039 0.3324 0.5134; H 0.1566 0.3795 0.6520; H 0.4690 0.1265 0.1037; H 0.3043 0.1938 0.0770; H 0.5126 0.3438 0.6007; H 0.4677 0.3904 0.7403; H 0.5302 0.1062 0.9050; H 0.3612 0.1708 0.8794"}, "gas": {"Zn(C9H16NO)2": {"search": "The learned potential OrbMol-v2 relaxed 40 shaken starts, with any groups turned, and no other isomer tried. DFT relaxed the shape that it has in the crystal's start, and the potential's lowest. The second ended lower, by 5.7 kJ/mol.", "ligand_atoms_at_bonding_distance": "Zn has 2 N and 2 O", "dipole_D": 3.02, "symmetry_within_0.3_Å": {"symmetry_number": 1, "is_chiral": true}, "lowest_modes_cm-1": "19 28 32 42 51 61 69 72 87 97 100 108", "structure_Å": "Zn 0.686 -0.410 -0.005; O 1.630 -1.557 1.274; O 1.452 -0.415 -1.809; N -1.105 -1.272 0.089; N 1.008 1.503 0.436; C -0.344 -2.810 1.814; C 1.698 1.975 -1.841; C 1.010 -2.480 1.932; C 1.736 0.695 -2.406; C -1.327 -2.262 0.943; C 1.437 2.346 -0.490; C 1.873 -3.244 2.908; C 2.150 0.543 -3.850; C -2.706 -2.880 1.025; C 1.700 3.799 -0.147; C -2.434 1.785 -3.665; C -2.802 0.977 2.681; C -2.210 -0.793 -0.748; C 0.905 1.906 1.840; C -2.911 0.798 -2.600; C -1.636 1.700 2.008; C -1.750 0.208 -1.800; C -0.279 1.246 2.546; H -0.691 -3.618 2.459; H 1.987 2.790 -2.503; H 2.704 -3.717 2.362; H 1.315 -4.014 3.456; H 2.322 -2.539 3.625; H 1.328 0.075 -4.416; H 3.009 -0.144 -3.911; H 2.414 1.499 -4.321; H -3.477 -2.116 1.212; H -2.754 -3.630 1.823; H -2.971 -3.370 0.073; H 2.012 4.354 -1.039; H 2.496 3.890 0.609; H 0.801 4.284 0.266; H -3.277 2.217 -4.226; H -1.764 1.292 -4.387; H -1.870 2.615 -3.207; H -2.818 1.173 3.765; H -2.712 -0.113 2.546; H -3.773 1.294 2.269; H -2.986 -0.319 -0.111; H -2.706 -1.641 -1.258; H 0.811 3.000 1.943; H 1.841 1.613 2.355; H -3.483 -0.018 -3.078; H -3.612 1.302 -1.910; H -1.738 2.792 2.152; H -1.668 1.530 0.918; H -1.036 -0.286 -2.482; H -1.194 1.032 -1.314; H -0.210 1.481 3.623; H -0.196 0.147 2.468"}}}, "run_times": ["r²SCAN single point on a molecule, to choose its spin, in VASP (55 atoms): 110 s on 16 vCPUs (AMD EPYC).", "rev-vdW-DF2 relaxation of a crystal and its cell in VASP (110 atoms): 444 s on 16 vCPUs (Intel Xeon).", "rev-vdW-DF2 force constants of a crystal by finite differences in VASP, 7 runs (220 atoms): 2,746 to 5,584 s each on 32 vCPUs (AMD EPYC, Intel Xeon).", "phonons and free energies from the force constants, in Phonopy (110 atoms): 5 s on 4 vCPUs (AMD EPYC).", "single points on a crystal, up to r²SCAN+rVV10, in VASP (110 atoms): 564 s on 16 vCPUs (AMD EPYC).", "single points on a crystal, up to PBE0, in VASP (110 atoms): 6,046 s on 32 vCPUs (AMD EPYC).", "rev-vdW-DF2 single point on a molecule in its crystal's shape, in VASP (55 atoms): 232 s on 16 vCPUs (AMD EPYC).", "a search of a molecule's shapes, with the learned potential OrbMol-v2 (55 atoms): 156 s on 8 vCPUs (Intel Xeon).", "rev-vdW-DF2 relaxation of a molecule in VASP, 2 runs (55 atoms): 877 to 1,893 s each on 16 vCPUs (AMD EPYC).", "rev-vdW-DF2 force constants of a molecule by finite differences in VASP, 10 runs (55 atoms): 1,908 to 3,107 s each on 16 vCPUs (AMD EPYC, Intel Xeon).", "single points on a molecule, up to r²SCAN+rVV10, in VASP (55 atoms): 850 s on 16 vCPUs (AMD EPYC).", "single points on a molecule, up to PBE0, in VASP (55 atoms): 521 s on 16 vCPUs (AMD EPYC)."]}